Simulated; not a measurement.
{"formula": "SrSc2S3", "space_group": "P-3m1", "property": "band gap", "method": {"name": "HSE06, without phonons or spin–orbit coupling", "program": "dft", "known_error": "In our tests HSE06 closed several narrow gaps, of up to 0.3 eV, and an optical one of 0.75 eV. A zero can also be false where the real crystal has a lower symmetry."}, "notes": ["The calculation keeps the crystal's symmetry, so it could miss a gap that needs orbitals or charges to order, or atoms to pair."], "values": {"band_gap_eV": 0.0}, "structure": {"cell": {"a": 3.847, "c": 9.536}, "sites": [["Sr", "1a", 0, 0, 0], ["Sc", "2d", "1/3", "2/3", 0.3557], ["S", "1b", 0, 0, 0.5], ["S", "2d", "1/3", "2/3", 0.8022]], "relaxed_in": "r²SCAN", "starting_structure": "a calculated one from the Open Quantum Materials Database"}, "ground_state": {"method": "r²SCAN", "program": "dft", "energy_above_hull_meV_per_atom": 67, "band_gap_eV": 0.0, "magnetic_order": "none"}, "run_times": {"this_property": ["HSE06 single point with band energies (6 atoms, 144 k-points, bands at 8 k-points): 18 s on 16 vCPUs (AMD EPYC)."]}}